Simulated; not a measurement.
{"material": "amorphous Fe₅₆Ni₂₇B₁₇", "nominal_atomic_percent": {"B": 17.0, "Fe": 56.0, "Ni": 27.0}, "how_its_cells_were_made": "The learned potential PET-OMat-S 1.0 cooled 4 melts of about 100 atoms (starting temperature 2600 to 2900 K) at 71 to 80 K/ps, with its pressure corrected to DFT's, to 45% of their starting temperature, and then to 300 K in a few ps. VASP, in r²SCAN at one k-point, with collinear spin from a ferromagnetic start, then relaxed each glass's atoms and volume at 0 K. So fast a quench leaves more disorder than a real glass has, and the composition may really crystallise or unmix.", "cell": "Number 2 of 4. One cell's values scatter about the glass's.", "atoms_in_the_cell": {"B": 18, "Fe": 58, "Ni": 28}, "structure": {"method": "A learned potential's quench, relaxed in r²SCAN by VASP.", "cubic_cell_side_angstrom": 10.311, "positions_angstrom": {"B": [[9.31, 7.05, 9.43], [8.11, 9.77, 3.1], [3.46, 10.29, 5.08], [6.06, 2.26, 3.93], [8.68, 1.23, 7.02], [4.11, 3.88, 5.85], [2.71, 5.3, 9.55], [3.63, 2.75, 1.92], [9.2, 3.11, 4.04], [4.64, 1.24, 7.75], [6.17, 10.23, 8.39], [9.61, 6.33, 6.5], [8.43, 4.0, 1.29], [2.6, 6.43, 6.5], [8.44, 6.11, 3.85], [1.45, 5.24, 3.42], [3.31, 7.69, 2.43], [0.72, 8.42, 3.71]], "Fe": [[9.76, 4.91, 2.83], [6.43, 0.28, 4.8], [5.73, 1.95, 9.46], [0.86, 5.1, 6.73], [0.61, 1.4, 8.35], [1.75, 2.62, 0.34], [1.59, 4.86, 1.06], [3.34, 7.2, 8.51], [4.03, 3.73, 10.29], [8.26, 7.42, 5.48], [1.16, 4.01, 8.85], [5.67, 8.0, 8.1], [3.1, 4.74, 7.65], [4.21, 1.08, 3.32], [7.59, 6.03, 1.94], [9.22, 5.29, 8.28], [5.13, 3.47, 7.7], [9.42, 3.13, 9.74], [3.42, 8.38, 6.37], [5.23, 7.69, 0.1], [2.6, 8.49, 0.38], [10.14, 1.46, 5.38], [3.49, 6.35, 0.69], [2.49, 7.27, 4.42], [1.98, 0.97, 1.98], [0.16, 6.44, 4.57], [7.84, 2.33, 5.39], [4.67, 5.97, 6.3], [6.96, 5.81, 7.17], [2.14, 2.84, 6.52], [4.58, 1.88, 5.64], [6.9, 4.09, 10.0], [7.42, 3.88, 3.14], [5.1, 5.59, 9.04], [8.66, 4.72, 5.48], [9.65, 5.33, 0.37], [2.42, 9.42, 3.27], [4.54, 8.8, 4.13], [2.69, 0.55, 6.94], [0.58, 9.23, 1.46], [7.05, 8.31, 1.53], [7.34, 6.45, 9.74], [1.27, 7.02, 2.17], [1.69, 9.03, 8.22], [5.27, 7.01, 2.64], [6.24, 0.27, 2.38], [7.7, 8.74, 9.41], [7.77, 1.98, 0.82], [7.66, 3.4, 7.76], [10.02, 2.69, 2.1], [1.1, 6.72, 9.49], [8.11, 1.52, 3.22], [1.26, 9.61, 5.43], [9.17, 7.98, 3.17], [5.48, 5.01, 1.46], [2.05, 1.5, 4.43], [10.26, 0.19, 3.27], [4.08, 9.8, 9.02]], "Ni": [[2.07, 3.38, 2.87], [10.07, 9.2, 9.52], [6.6, 1.42, 7.15], [2.01, 0.31, 9.95], [0.97, 7.54, 6.6], [3.13, 2.17, 8.73], [5.04, 9.97, 6.58], [8.69, 9.84, 5.01], [5.96, 7.86, 5.85], [6.88, 8.4, 3.82], [3.36, 5.56, 2.87], [9.08, 7.77, 7.7], [6.15, 3.94, 5.54], [4.41, 9.29, 1.7], [8.52, 10.06, 1.19], [9.9, 9.93, 7.13], [5.67, 2.63, 1.82], [8.24, 0.8, 8.96], [9.3, 7.61, 0.91], [2.65, 4.93, 5.09], [7.5, 9.48, 7.05], [4.46, 3.59, 3.77], [4.02, 1.17, 0.71], [6.12, 10.13, 0.1], [6.51, 5.97, 4.35], [10.2, 1.08, 0.39], [0.59, 3.72, 4.74], [9.89, 3.11, 7.07]]}}, "density": {"method": "The volume that VASP's r²SCAN gave after the learned potential's quench.", "known_error": "Against 31 measured amorphous metals it was 3% high on average, and its root-mean-square error in a change was 9%.", "g_per_cm3": 7.69}}